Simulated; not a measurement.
{"formula": "Cr3Se4", "space_group": "P-3m1", "property": "magnetic ground state among collinear orders", "method": {"name": "r²SCAN+rVV10", "program": "dft", "known_error": "On metals of V to Ni other than oxides and halides in our tests, it told rightly whether a magnet has a net moment or is an antiferromagnet in 82 of 96, made strong magnets' net moments 14% too large on average, and gave moments to 13 of 22 that have no magnetic order. Its competing phases and elements may have used any of our builds. Put on one zero, their energies agreed within 0.13 meV per atom in nine of ten, but about one magnetic run in fifty ended in another state."}, "notes": ["The moments are spins alone, and a site's is that within a sphere whose radius is about 0.4 of its atom's shortest bond.", "A label such as Cr1 counts that element's sites, in the structure's order.", "The polarisation is averaged over about 0.1 eV.", "Without a U, r²SCAN+rVV10 can turn an insulating sulfide or selenide with moments into a metal, as r²SCAN did GaV₄S₈ in our tests, though most such metals had no gap in HSE06 either.", "r²SCAN+rVV10 can give a metal moments that are too large, or that the real one lacks, and can choose the wrong order.", "r²SCAN's large moments on Cr made several metals' volumes over 5% too large in our tests."], "caution": "Some of these results are doubtful; see the notes after them.", "values": {"magnetic_order": "ferromagnetic", "kind_of_order_is_decided_in_this_method": true, "net_moment_μB_per_formula_unit": 10.0, "magnetisation_T": 0.84, "site_moments_μB": {"Cr1": 3.49, "Cr2": 3.06, "Se1": -0.09, "Se2": -0.19}, "spin_polarisation_at_fermi_level_percent": 100, "whole_band_gap_of_the_insulating_spin_eV": 1.27, "list_of_orders": [{"order": "parallel spins", "energy_meV_per_magnetic_atom": 0}, {"order": "spins opposed in none of the Cr1–Cr2 pairs at 3.18 Å, none of the Cr1–Cr1 pairs at 3.66 Å, none of the Cr1–Cr2 pairs at 4.85 Å and all of the Cr2–Cr2 pairs at 5.56 Å", "energy_meV_per_magnetic_atom": 6.2}, {"order": "spins opposed in half of the Cr1–Cr2 pairs at 3.18 Å, none of the Cr1–Cr1 pairs at 3.66 Å, half of the Cr1–Cr2 pairs at 4.85 Å and all of the Cr2–Cr2 pairs at 5.56 Å", "energy_meV_per_magnetic_atom": 29}, {"order": "spins opposed in all of the Cr1–Cr2 pairs at 3.18 Å, none of the Cr1–Cr1 pairs at 3.66 Å, all of the Cr1–Cr2 pairs at 4.85 Å and all of the Cr2–Cr2 pairs at 5.56 Å", "energy_meV_per_magnetic_atom": 58}]}, "structure": {"cell": {"a": 3.664, "c": 11.931}, "sites": [["Cr", "1a", 0, 0, 0], ["Cr", "2c", 0, 0, 0.2666], ["Se", "2d", "1/3", "2/3", 0.1295], ["Se", "2d", "1/3", "2/3", 0.626]], "relaxed_in": "r²SCAN+rVV10", "starting_structure": "a calculated one from the Alexandria database"}, "ground_state": {"method": "r²SCAN+rVV10", "program": "dft", "energy_above_hull_meV_per_atom": 67}, "notes_on_the_results": {"notes": ["By their coarse meshes of k-points, the list's energies can be several meV off.", "The crystal lies 67 meV per atom above another structure of this formula, one from the Materials Project in space group C2/m.", "This is the lowest state found from 11 collinear starts. The list's distances and energies, per Cr, are from rougher runs with fewer k-points, on the structure relaxed from parallel spins. With the two compared states relaxed and with the full k-points, the best other state lies 5.3 meV per Cr higher. The list leaves out further states, from +52 up.", "The Cr ions lie on a symmetry axis and, by a rough count from the net moment, may have their d level partly filled, and no run started from a Jahn–Teller distortion that alternates from ion to ion. So r²SCAN+rVV10 could have missed a gap that needs such a distortion, or an order of the orbitals or charges.", "It is a half-metal, with its gap in the minority spin."]}}